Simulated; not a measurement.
{"formula": "BaRuO4Cl", "space_group": "P-1", "property": "magnetic ground state among collinear orders", "method": {"name": "r²SCAN", "program": "dft", "known_error": "On insulators without a U in our tests, it told rightly whether a magnet has a net moment or is an antiferromagnet in 124 of 135, missed measured ordered moments by 0.4 μB on average, and gave an order to 9 of 22 that really have none. Its competing phases and elements may have used any of our builds. Put on one zero, their energies agreed within 0.13 meV per atom in nine of ten, but about one magnetic run in fifty ended in another state."}, "notes": ["The moments are spins alone, and a site's is that within a sphere whose radius is about 0.4 of its atom's shortest bond. That holds only a third to three quarters of a 4d or 5d ion's spin.", "A label such as O2 counts that element's sites, in the structure's order."], "caution": "Some of these results are doubtful; see the notes after them.", "values": {"magnetic_order": "ferromagnetic", "kind_of_order_is_decided_in_this_method": false, "net_moment_μB_per_formula_unit": 1.0, "magnetisation_T": 0.078, "site_moments_μB": {"Ru": 0.37, "O2": 0.05, "O3": 0.05, "O1": 0.11, "O4": 0.14}, "list_of_orders_from_another_structure_or_filling": [{"order": "parallel spins", "energy_meV_per_magnetic_atom": 0}, {"order": "spins opposed in all of the Ru–Ru pairs at 4.52 Å, all at 4.61 Å and half at 5.42 Å", "energy_meV_per_magnetic_atom": 0.3}, {"order": "spins opposed in all of the Ru–Ru pairs at 4.52 Å, all at 4.61 Å and all at 5.42 Å", "energy_meV_per_magnetic_atom": 0.5}, {"order": "spins opposed in all of the Ru–Ru pairs at 4.52 Å, none at 4.61 Å and none at 5.42 Å", "energy_meV_per_magnetic_atom": 0.5}]}, "structure": {"cell": {"a": 5.683, "b": 7.448, "c": 7.613, "alpha": 78.19, "beta": 72.61, "gamma": 82.78}, "sites": [["Ba", "2i", 0.2237, 0.3778, 0.2227], ["Ru", "2i", 0.4159, 0.7919, 0.333], ["Cl", "2i", 0.1989, 0.7206, 0.9052], ["O", "2i", 0.1765, 0.6491, 0.4589], ["O", "2i", 0.2881, 0, 0.2521], ["O", "2i", 0.3862, 0.215, 0.5349], ["O", "2i", 0.4346, 0.3207, 0.8522]], "relaxed_in": "r²SCAN", "starting_structure": "a calculated one from the Alexandria database"}, "ground_state": {"method": "r²SCAN", "program": "dft", "energy_above_hull_meV_per_atom": 79}, "notes_on_the_results": {"notes": ["By their coarse meshes of k-points, the list's energies can be several meV off.", "The runs in the list of orders had another structure, spin state or filling of the orbitals than the ground state, so their energies don't measure the coupling of its spins.", "The lowest orders that were compared lie within 1 meV per magnetic atom of each other, so in this method the crystal would order only below about 10 K, if at all, unless other pairs of spins couple more strongly.", "The crystal's relaxation began in space group C2/m with 14 atoms in the primitive cell, and didn't keep that symmetry.", "The magnetic order is undecided, since the lowest states are too close to rank with confidence. One of them has opposed spins and no net moment, and the values are for another.", "This is the lowest state found from 21 collinear starts. The list's distances and energies, per Ru, are from rougher runs with fewer k-points, on one structure from earlier in the search, far from the final one. With the two compared states relaxed and with the full k-points, the best other state lies 0.7 meV per Ru higher. The gap depends on the order: in r²SCAN and on the same k-points, another state, with opposed spins and no net moment, has a gap that is 0.13 eV wider. The list leaves out further states, from +0.5 up.", "Parallel spins gain 235 meV per Ru by a distortion that changes the crystal's symmetry, to which an opposed order led, and the comparison allows for that.", "Without a U, the gap in r²SCAN of a compound with moments on an open d shell can be several times too narrow.", "The ground state leaves out spin–orbit coupling, which is strong on Ru, and can change or remove the moments, and with them the order and any gap."]}}